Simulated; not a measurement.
{"formula": "CoCrCl6", "space_group": "C2", "property": "relaxed structure and formation energy", "method": {"name": "r²SCAN+U+rVV10 (U = 2.3 eV on Co and 1 eV on Cr)", "program": "dft", "known_error": "On oxides and halides with a U in our tests, it missed measured formation enthalpies by 0.03 eV per atom and volumes by 2% on average. Its competing phases and elements may have used any of our builds. Put on one zero, their energies agreed within 0.13 meV per atom in nine of ten, but about one magnetic run in fifty ended in another state."}, "notes": ["A learned potential took the relaxation's first steps, and DFT finished it. No distortion of lower symmetry was looked for, except any that an order of spins or orbitals brings, so the crystal may be unstable against one.", "The hull is built from a list of measured and predicted phases of these elements, in the same method. Most of those were relaxed by a learned potential and then loosely by DFT, which in a few left the potential's cell as it was.", "The energies of the metals with a U, and of O₂, F₂ and Cl₂, each have a shift that is fitted to measured formation enthalpies.", "A label such as Cl1 counts that element's sites, in the structure's order.", "Through its 6 Cl, Co shares edges with 3 Cr. Through its 6 Cl, Cr shares edges with 3 Co.", "The formation energy is relative to Co's fitted energy, Cr's fitted energy and Cl₂'s fitted energy.", "Our list of phases has no other structure of this formula, so none was compared.", "In our tests on five chlorides and bromides, the gap in r²SCAN with a U was up to 1.5 eV too narrow.", "r²SCAN+U+rVV10 can choose the wrong magnetic order, or give one to a crystal that really has none."], "caution": "Some of these results are doubtful; see the notes after them.", "values": {"formation_energy_eV_per_atom": -1.066, "energy_above_hull_meV_per_atom": 46, "band_gap_eV": 1.97, "gap_is_direct": false, "least_direct_gap_eV": 2.05, "density_g_per_cm3": 3.15, "volume_Å3_per_atom": 21.32, "magnetic_order": "ferromagnetic", "kind_of_order_is_decided_in_this_method": false, "net_moment_μB_per_formula_unit": 3.0, "dimensions_of_bonding": 2, "is_polar": true, "nearest_neighbours_Å": {"Co–Cl": 2.26, "Cr–Cl": 2.34}, "neighbours": {"Co": "6 Cl (2 at 2.26 and 4 at 2.27 Å) [CoCl₆ octahedron]", "Cr": "6 Cl at 2.34 Å [CrCl₆ octahedron, angles 84 to 93°]", "Cl1": "1 Co at 2.27 Å and 1 Cr at 2.34 Å (Co–Cl–Cr 94°)", "Cl2": "1 Co at 2.26 Å and 1 Cr at 2.34 Å (Co–Cl–Cr 95°)", "Cl3": "1 Co at 2.27 Å and 1 Cr at 2.34 Å (Co–Cl–Cr 95°)"}, "shortest_distances_of_other_pairs_Å": {"Co–Cr": 3.38}, "lowest_mixture_of_other_formulas": [{"formula": "CrCl3", "space_group": "R-3", "share_of_atoms": 0.5, "formation_energy_eV_per_atom": -1.428, "structure_is_from": "the Materials Project"}, {"formula": "CoCl2", "space_group": "R-3m", "share_of_atoms": 0.375, "formation_energy_eV_per_atom": -1.06, "structure_is_from": "the Materials Project"}, {"formula": "Cl2", "share_of_atoms": 0.125}], "energy_above_that_mixture_meV_per_atom": 46}, "structure": {"cell": {"a": 5.866, "b": 10.159, "c": 6.026, "beta": 108.22}, "sites": [["Co", "2a", 0, 0, 0], ["Cr", "2a", 0, 0.3332, 0], ["Cl", "4c", 0.2187, 0.1617, 0.2301], ["Cl", "4c", 0.2425, 0.9923, 0.7729], ["Cl", "4c", 0.2426, 0.8461, 0.2285]], "relaxed_in": "r²SCAN+U+rVV10 (U = 2.3 eV on Co and 1 eV on Cr)", "before_relaxation": {"source": "a calculated one from the Open Quantum Materials Database", "space_group": "C2", "cell": {"a": 5.887, "b": 10.183, "c": 6.306, "beta": 107.94}, "sites": [["Co", "2a", 0, 0, 0], ["Cr", "2a", 0, 0.3333, 0], ["Cl", "4c", 0.2124, 0.1616, 0.2177], ["Cl", "4c", 0.2418, 0.99, 0.7838], ["Cl", "4c", 0.2432, 0.8485, 0.2166]]}}, "notes_on_the_results": {"notes": ["The strongest bonds, judged by their lengths, form layers, and the shortest contact between those is Cl–Cl at 3.60 Å.", "The magnetic order is undecided, since the lowest states are too close to rank with confidence.", "The gap depends on the order: in r²SCAN+U+rVV10 and on the same k-points, another state, with opposed spins and no net moment, has a gap that is 0.15 eV wider.", "Occupations of the d shells' natural orbitals, out of 1 for each spin, with U = 2.3 eV on Co and 1 eV on Cr: Co, majority 0.99 × 3, 0.39, 0.38 and minority 0.99 × 3, 0.36, 0.35; Cr, majority 0.98 × 3, 0.38 × 2 and minority 0.26 × 2, 0.08 × 3.", "The band gap is indirect, from the zone-boundary point k = (0, 1, 0) to the zone-boundary point k = (0, 1, 0.5). Both edges of the gap belong to the majority spin. The least direct gap within one spin lies at the zone-boundary point k = (0.5, 0.5, 0). Here k is in the reciprocal axes of the conventional cell."]}, "run_times": {"relaxation_and_ground_state": ["The learned potential PET-OMat, first guess at the structure, which DFT may not use (8 atoms): 12 s on 4 vCPUs (AMD EPYC).", "r²SCAN+U+rVV10 single point, 14 runs (8 atoms): from 18 s (48 k-points, light settings) to 74 s (4×4×4 k-mesh, spin-polarised) on 4 vCPUs (Intel Xeon), summing to 9.7 min.", "r²SCAN+U+rVV10 single point, 12 runs (spin-polarised, light settings): from 8 s (8 atoms, 120 k-points) to 26 s (16 atoms, 60 k-points) on 16 vCPUs, summing to 2.5 min.", "r²SCAN+U+rVV10 search for the lowest filling of the orbitals, 2 runs (8 atoms, 18 k-points, spin-polarised, light settings): 6.8 to 6.9 min each on 4 vCPUs (Intel Xeon).", "r²SCAN+U+rVV10 relaxation, 6 runs (spin-polarised): from 13 s (8 atoms, 4×4×4 k-mesh, 3 steps) to 1.8 min (32 atoms, 96 k-points, 3 steps) on 16 vCPUs, summing to 4.3 min.", "r²SCAN+U+rVV10 single point with band energies, 3 runs (8 atoms, 384 k-points, spin-polarised): from 25 s (bands at 34 k-points) to 52 s (bands at 75 k-points) on 16 vCPUs, summing to 1.8 min.", "Together these used 3.9 vCPU-hours."]}}